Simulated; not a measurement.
{"formula": "LaYRhCu", "space_group": "Amm2", "property": "Bader charges", "method": {"name": "r²SCAN, with Bader's analysis of the density", "program": "our DFT code", "known_error": "In our tests on over 100 crystals, our DFT code's and VASP's mean charges of an element differed by 0.01 e in the median, and by about 0.3 e at most, in perchlorates, where our DFT code's match a calculation with all the electrons."}, "notes": ["A Bader charge is not an oxidation state: in a salt it's usually smaller, and in an alloy it also counts how the atoms share the space.", "Our own script averages the atoms' charges, and gives any maximum of the density on a bond between two like atoms of a non-metal or metalloid to those atoms.", "Electrons between the atoms, as in an electride, count as an atom's unless the density has a maximum there."], "values": {"mean_charges_e": {"La": 1.24, "Y": 1.57, "Rh": -1.65, "Cu": -1.16}, "mean_basin_volumes_Å3": {"La": 22.9, "Y": 17.6, "Rh": 27.5, "Cu": 23.3}}, "structure": {"cell": {"a": 4.328, "b": 3.919, "c": 10.768}, "sites": [["La", "2a", 0, 0, 0], ["Y", "2b", 0.5, 0, 0.2727], ["Rh", "2b", 0.5, 0, 0.5596], ["Cu", "2a", 0, 0, 0.7133]], "relaxed_in": "r²SCAN", "starting_structure": "a calculated one from the Alexandria database"}, "ground_state": {"method": "r²SCAN", "program": "our DFT code", "energy_above_hull_meV_per_atom": 28, "magnetic_order": "none"}, "run_times": {"this_property": ["Our DFT code, r²SCAN single point with Bader charges (4 atoms, 2,352 k-points): 51 s on 4 vCPUs (AMD EPYC)."]}}